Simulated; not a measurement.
{"formula": "CaAgVO4", "space_group": "Pnma", "property": "band gap under pressure", "method": {"name": "r²SCAN, from cells of slightly less and more volume with the shape and atoms relaxed, at 0 K", "program": "dft", "known_error": "In our tests of r²SCAN on nine mostly stiff crystals without moments, the gap's dE/d ln V was on average 1.0 eV from the measured one and its dE/dP 7 meV per GPa, though a soft crystal's error per GPa can be many times that."}, "notes": ["The remaining notes are on the crystal's structure and ground state.", "r²SCAN puts Cu's and Ag's filled d levels too high, so such a compound's gap is typically 0.8 to 1.5 eV too narrow, and can close."], "caution": "Some of these results are doubtful; see the notes after them.", "structure": {"cell": {"a": 7.035, "b": 5.896, "c": 9.346}, "sites": [["Ag", "4c", 0.2166, 0.25, 0.062], ["Ca", "4c", 0.4988, 0.25, 0.7651], ["V", "4c", 0.2417, 0.25, 0.3967], ["O", "4c", 0.0316, 0.25, 0.4844], ["O", "4c", 0.4191, 0.25, 0.5207], ["O", "8d", 0.2434, 0.509, 0.79]], "relaxed_in": "r²SCAN", "starting_structure": "a calculated one from the Materials Cloud three-dimensional crystals database, as copied in the data set Massive Atomic Diversity"}, "values": {"gap_slope_with_pressure_meV_per_GPa": null, "gap_slope_with_log_volume_eV": null, "least_direct_gap_slope_with_log_volume_eV": null, "hydrostatic_bulk_modulus_GPa": null}, "ground_state": {"method": "r²SCAN", "program": "dft", "energy_above_hull_meV_per_atom": 0, "band_gap_eV": 2.51, "magnetic_order": "none"}, "notes_on_the_results": {"notes": ["Under pressure the structure rearranges, with atoms moving by up to 0.24 Å, so the numbers that follow may be far off, and don't count as results. With 2% less and more volume (steps of 0.02 in ln V), and the shape and atoms relaxed, the pressure changes by +1.22 and −1.28 GPa, which is a bulk modulus of 62.5 GPa. Each 1% of volume changes a by 0.43%, b by 0.39% and c by 0.18%. The r²SCAN gap changes by +119 meV when squeezed and by −84 meV when stretched. Those make no single slope. The squeezed side alone gives a dE/d ln V of −5.93 eV and the stretched side −4.19, and neither counts as a result. The least direct gap changes by +142 meV when squeezed and by −122 meV when stretched. Those make no single slope. The squeezed side alone gives a dE/d ln V of −7.09 eV and the stretched side −6.09, and neither counts as a result."]}, "run_times": {"this_property": ["r²SCAN relaxation in a fixed cell, 8 runs (28 atoms, 96 k-points): from 18 s (1 step) to 50 s (6 steps) on 16 vCPUs (AMD EPYC), summing to 5.1 min.", "r²SCAN single point with band energies, 3 runs (28 atoms, 24 k-points, bands at 33 k-points): 11 to 14 s each on 16 vCPUs (AMD EPYC), summing to 38 s.", "Together these used 91 vCPU-minutes."]}}